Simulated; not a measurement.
{"formula": "Ba2In2Se5", "space_group": "Pbca", "property": "relaxed structure and ground state", "method": {"name": "LDA", "program": "dft", "in_general": "The crystal is relaxed with density functional theory in a plane-wave PAW code, using LDA, the local density approximation, with spin. DFT starts from a learned potential's guess (PET-MAD or PET-OMat) where that lies near the starting structure, and from the starting structure too where the guess goes far. A few collinear magnetic orders are tried wherever a moment survives, and the relaxation keeps the starting symmetry unless such an order lowers it. All this is at 0 K, for perfectly ordered crystals, without zero-point energy, spin–orbit coupling, a Hubbard U or long-range dispersion forces.", "caveats": ["Its PAW files were made for PBE, and in tests two programs' LDA formation energies typically differed by 0.01 eV per atom, and by 0.02 in oxides."]}, "values": {"volume_Å3_per_atom": 28.9, "density_g_per_cm3": 5.74, "formation_energy_eV_per_atom": -1.27, "band_gap_eV": 1.34, "least_direct_gap_eV": 1.34, "magnetic_order": "none"}, "structure": {"cell": {"a": 12.061, "b": 13.35, "c": 12.921}, "sites": [["Ba", "8c", 0.0063, 0.1908, 0.0331], ["Ba", "8c", 0.2492, 0.689, 0.7447], ["In", "8c", 0.0605, 0.5532, 0.1905], ["In", "8c", 0.2317, 0.0277, 0.4651], ["Se", "8c", 0.0009, 0.7316, 0.2141], ["Se", "8c", 0.0687, 0.5761, 0.8955], ["Se", "8c", 0.0856, 0.027, 0.8742], ["Se", "8c", 0.2291, 0.0451, 0.1483], ["Se", "8c", 0.2439, 0.2157, 0.4882]], "relaxed_in": "LDA", "starting_structure": "a measured one from the Crystallography Open Database", "before_relaxation": {"space_group": "Pbca", "cell": {"a": 12.225, "b": 13.657, "c": 13.182}, "sites": [["Ba", "8c", 0.0049, 0.1926, 0.0299], ["Ba", "8c", 0.2496, 0.6904, 0.744], ["In", "8c", 0.0602, 0.5511, 0.1957], ["In", "8c", 0.2281, 0.0267, 0.4651], ["Se", "8c", 0.0022, 0.7264, 0.2174], ["Se", "8c", 0.0675, 0.5734, 0.8928], ["Se", "8c", 0.0906, 0.0261, 0.876], ["Se", "8c", 0.2334, 0.0431, 0.1449], ["Se", "8c", 0.2403, 0.2113, 0.4874]]}}, "measured": ["Measured at an unlisted temperature: a = 12.225 Å, b = 13.657 Å and c = 13.182 Å (Eisenmann and Hofmann, Zeitschrift für anorganische und allgemeine Chemie 580, 151, 1990; COD 1539701). The relaxed volume is 5.5% smaller. In the measured cell, the relaxed fractional coordinates put every atom within 0.09 Å of its measured place."], "notes_on_the_results": {"notes": ["Relaxed Ba₂In₂Se₅: space group Pbca, 72 atoms in the primitive cell, 28.90 Å³ per atom, 5.74 g/cm³", "Neighbours: Ba1 has 8 Se at 3.15 to 3.64 Å. Ba2 has 8 Se at 3.20 to 3.77 Å [1 more Se at 4.52 Å]. In1 and In2 have 4 Se at 2.51 to 2.62 Å [InSe₄, with angles of 93 to 128°]. Se1 and Se5 have 1 In at 2.51 to 2.53 Å and 4 Ba at 3.18 to 3.40 Å. Se2 has 2 In at 2.57 and 2.58 Å (105° apart) and 2 Ba at 3.29 and 3.37 Å. Se3 and Se4 have 2 In at 2.60 to 2.62 Å (92 to 113° apart) and 3 Ba at 3.15 to 3.77 Å. The shortest In–In distance is 3.73 Å and Ba–In 3.96 Å.", "Formation energy: −1.270 eV per atom, from bcc Ba (space group Im-3m), tetragonal In (space group I4/mmm) and trigonal Se (space group P3_121).", "Magnetism: no moments survive from a start with parallel spins.", "Band gap (LDA): 1.34 eV, direct, at Γ."]}, "run_times": {"this_calculation": ["The learned potential PET-MAD, first guess at the structure, which DFT may not use (72 atoms): 16 s on 4 vCPUs (Intel Xeon).", "LDA single point, 2 runs (72 atoms): 31 s (3×3×3 k-mesh) and 3.2 min (4 k-points, spin-polarised) on 16 vCPUs.", "LDA relaxation (72 atoms, 4 k-points, 6 steps): 34 s on 16 vCPUs (AMD EPYC).", "LDA single point with band energies, 2 runs (72 atoms, 4 k-points): 39 s (bands at 5 k-points) and 1.7 min (bands at 42 k-points) on 16 vCPUs (AMD EPYC).", "Together these used 1.8 vCPU-hours."]}}